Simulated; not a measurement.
{"formula": "Nb5V2", "space_group": "I4/mmm", "property": "magnetic ground state among collinear orders", "method": {"name": "r²SCAN", "program": "dft", "known_error": "On metals of V to Ni other than oxides and halides in our tests, it told rightly whether a magnet has a net moment or is an antiferromagnet in 82 of 96, made strong magnets' net moments 14% too large on average, and gave moments to 13 of 22 that have no magnetic order. Its competing phases and elements may have used any of our builds. Put on one zero, their energies agreed within 0.13 meV per atom in nine of ten, but about one magnetic run in fifty ended in another state."}, "notes": ["The moments are spins alone, and a site's is that within a sphere whose radius is about 0.4 of its atom's shortest bond.", "A label such as Nb1 counts that element's sites, in the structure's order.", "Plain r²SCAN's moments in the antiferromagnetic metals that we tested were about right where the measured ones are large, but 1 to 2 μB too high where those are about 2 μB or less. Plain r²SCAN also gives moments, small or large, to many metals that have no magnetic order."], "caution": "Some of these results are doubtful; see the notes after them.", "structure": {"cell": {"a": 3.244, "c": 22.607}, "sites": [["Nb", "2a", 0, 0, 0], ["Nb", "4e", 0, 0, 0.1486], ["Nb", "4e", 0, 0, 0.4259], ["V", "4e", 0, 0, 0.283]], "relaxed_in": "r²SCAN", "starting_structure": "a calculated one from the Alexandria database"}, "values": {"magnetic_order": "antiferromagnetic", "kind_of_order_is_decided_in_this_method": true, "net_moment_μB_per_formula_unit": 0.0, "site_moments_μB": {"Nb1": [0.05, -0.05], "Nb3": [0.12, -0.12], "V": [1.46, -1.46]}, "list_of_orders": [{"order": "the ground state's order (spins opposed in half of the V–V pairs at 2.69 Å, all at 3.24 Å and none at 9.79 Å)", "energy_meV_per_magnetic_atom": -42}, {"order": "spins opposed in half of the V–V pairs at 2.69 Å, all at 3.24 Å and all at 9.79 Å (1.1 μB on V)", "energy_meV_per_magnetic_atom": -33}, {"order": "spins opposed in 3/4 of the V–V pairs at 2.69 Å, half at 3.24 Å and none at 9.79 Å", "energy_meV_per_magnetic_atom": -26}, {"order": "spins opposed in 1/4 of the V–V pairs at 2.69 Å, half at 3.24 Å and all at 9.79 Å (0.9 μB on V)", "energy_meV_per_magnetic_atom": -14.5}, {"order": "parallel spins (0.8 μB on V)", "energy_meV_per_magnetic_atom": 0}, {"order": "spins opposed in all of the V–V pairs at 2.69 Å, none at 3.24 Å and none at 9.79 Å (1.0 μB on V)", "energy_meV_per_magnetic_atom": 6.2}]}, "ground_state": {"method": "r²SCAN", "program": "dft", "energy_above_hull_meV_per_atom": 56}, "notes_on_the_results": {"notes": ["By their coarse meshes of k-points, the list's energies can be several meV off.", "Spins are opposed in half of the V–V pairs at 2.74 Å and in all at 3.24 Å. The spins form alternating (110) layers, 2.3 Å apart.", "This is the lowest state found from 12 collinear starts. The list's distances and energies, per V, are from rougher runs with fewer k-points, on the structure relaxed from parallel spins. With the two compared states relaxed and with the full k-points, this state lies 50 meV per V below parallel spins. The list leaves out further states, from −2.6 up.", "In its magnetic order, a distortion strains the crystal by up to 1.1%, which is averaged out in the structure that is given."]}}